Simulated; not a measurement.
{"formula": "Rb2Cu2TiS4", "space_group": "P4_2/mcm", "property": "lattice thermal conductivity", "of": {"temperature_K": 600}, "method": {"name": "the phonons' Boltzmann equation with three-phonon, four-phonon and isotope scattering, and wave-like tunnelling between branches, on forces from r²SCAN", "program": "The DFT code, phono3py 4.13 and FourPhonon 1.3, with our own scripts for the force constants", "known_error": "In our test of r²SCAN near 300 K on 7 crystals with such strongly damped phonons, it was typically a factor of 1.4 from the measured value, and mostly too low."}, "notes": ["The conductivity is a mean over directions, for the perfect lattice as it is at 0 K, whether or not that survives to this temperature.", "The force constants were fitted to the forces in 66 randomly displaced supercells, with Born charges found by perturbation theory with r²SCAN.", "The strongest bonds set the cubic forces' share, which says little of a loosely held atom.", "The carriers' medians are weighted by the heat that each mode carries, and that of the free path needn't be the product of the other two. These medians follow whichever modes still carry the heat, so more scattering can raise them.", "Branches are counted from the lowest at each wavevector.", "The phonons' mesh has 405 wavevectors, and a listed mode's share of the heat is that of all its equivalent wavevectors together. The modes nearest Γ also stand for the longer waves that the mesh misses, so their shares, and those of the lowest frequencies, depend on the mesh. The four-phonon rates are sampled at random, so the lifetime and share of a mode that is scattered mostly that way can be far off.", "Tunnelling between branches is in the conductivity, and is left out of the shares of the heat and of the medians.", "Wavevectors q are in the reciprocal axes of the conventional cell.", "The remaining notes are on the crystal's structure and ground state.", "r²SCAN puts Cu's and Ag's filled d levels too high, so such a compound's gap is typically 0.6 to 1.1 eV too narrow, and can close."], "caution": "Some of these results are doubtful; see the notes after them.", "values": {"conductivity_W_per_m_K": 0.95, "conductivity_by_axis_W_per_m_K": {"a": 1.1, "b": 1.1, "c": 0.67}, "isotopically_pure_conductivity_W_per_m_K": 0.95, "conductivity_in_100_nm_grains_W_per_m_K": 0.83, "conductivity_by_axis_within_one_100_nm_grain_W_per_m_K": {"a": 0.96, "b": 0.96, "c": 0.56}, "frequency_below_which_heat_is_carried_in_100_nm_grains_cm-1": {"50%": 46, "90%": 121}, "percent_of_heat_by_the_lowest_three_branches_in_100_nm_grains": 55, "lattice_thermal_diffusivity_mm2_per_s": 0.54, "isochoric_heat_capacity_MJ_per_m3_K": 1.75, "heat_carriers": {"median_free_path_nm": 8.8, "median_speed_km_per_s": 2.1, "median_lifetime_ps": 4.4, "percent_of_heat_capacity_that_carries_half_the_heat": 1.1}, "frequency_below_which_heat_is_carried_cm-1": {"50%": 43, "90%": 120}, "percent_of_heat_by_frequency_cm-1": {"0 to 20": 14, "20 to 40": 26, "40 to 60": 32, "60 to 80": 9, "80 to 100": 4, "100 to 120": 5, "120 to 140": 6, "over 140": 4}, "percent_of_heat_by_branch": {"1": 16, "2": 19, "3": 24, "4": 6, "5": 8, "6": 3, "7 to 54": 23}, "modes_that_carry_the_most_heat": [{"branch": 2, "at": "q = (1/9, 0, 0)", "equivalent_wavevectors": 4, "frequency_cm-1": 17, "speed_km_per_s": 2.5, "lifetime_ps": 29, "percent_of_heat": 4.6}, {"branch": 3, "at": "q = (1/9, 0, 0)", "equivalent_wavevectors": 4, "frequency_cm-1": 30, "speed_km_per_s": 4.3, "lifetime_ps": 9.0, "percent_of_heat": 4.3}, {"branch": 3, "at": "q = (1/9, 1/9, 0)", "equivalent_wavevectors": 4, "frequency_cm-1": 40, "speed_km_per_s": 4.0, "lifetime_ps": 12, "percent_of_heat": 3.8}, {"branch": 3, "at": "q = (0, 0, 1/5)", "equivalent_wavevectors": 2, "frequency_cm-1": 19, "speed_km_per_s": 3.7, "lifetime_ps": 28, "percent_of_heat": 3.3}, {"branch": 3, "at": "q = (1/9, 0, 1/5)", "equivalent_wavevectors": 8, "frequency_cm-1": 34, "speed_km_per_s": 3.9, "lifetime_ps": 5.3, "percent_of_heat": 3.3}, {"branch": 3, "at": "q = (1/9, 1/9, 1/5)", "equivalent_wavevectors": 8, "frequency_cm-1": 43, "speed_km_per_s": 3.7, "lifetime_ps": 5.9, "percent_of_heat": 2.9}, {"branch": 1, "at": "q = (1/9, 0, 1/5)", "equivalent_wavevectors": 8, "frequency_cm-1": 19, "speed_km_per_s": 2.3, "lifetime_ps": 13, "percent_of_heat": 2.8}, {"branch": 1, "at": "q = (1/9, 1/9, 2/5)", "equivalent_wavevectors": 8, "frequency_cm-1": 31, "speed_km_per_s": 2.1, "lifetime_ps": 16, "percent_of_heat": 2.1}], "heat_capacity_weighted_anharmonic_linewidth_percent_of_frequency": 6.0, "that_linewidth_without_four_phonon_scattering_percent": 4.0, "cubic_forces_at_classical_thermal_displacements_percent_of_harmonic": 30, "four_phonon_percent_of_heat_carrying_phonons_scattering": 23, "tunnelling_percent_of_conductivity": 17}, "structure": {"cell": {"a": 5.591, "c": 13.294}, "sites": [["Rb", "4i", 0.2611, 0.2611, 0], ["Cu", "4e", 0, 0.5, 0.25], ["Ti", "2b", 0, 0, 0.25], ["S", "8o", 0.2387, 0.2387, 0.3454]], "relaxed_in": "r²SCAN", "starting_structure": "a measured one from the Crystallography Open Database"}, "ground_state": {"method": "r²SCAN", "program": "dft", "energy_above_hull_meV_per_atom": 0, "magnetic_order": "none"}, "notes_on_the_results": {"notes": ["The conductivity would be 31% higher without four-phonon scattering, and unchanged in the relaxation-time approximation.", "Our own correction for the longest sound waves, which phono3py's mesh samples poorly, gives 10% of the conductivity.", "The grains' walls are taken to scatter every phonon. The conductivity in grains includes 0.16 W/(m K) of tunnelling, which was calculated again with the walls' scattering added to the modes' widths. The values by axis within one grain include tunnelling.", "Tunnelling isn't calculated again for the mean values without four-phonon scattering and with one isotope of each element, but is held at 0.16 W/(m K).", "By the fitted force constants, the lowest optical mode at Γ is 43 cm⁻¹, moving the atoms mostly perpendicular to c, with 46% of its kinetic energy on Cu, 35% on S and 13% on Ti; and the lowest mode of the waves that double the cell, at Z, is 26 cm⁻¹, moving the atoms mostly perpendicular to c, with 33% of its kinetic energy on Rb, 29% on Cu, 28% on S and 11% on Ti. Under 40 cm⁻¹ the fit can be off by tens of cm⁻¹, and can hide a weak instability. A mode can be low because its atoms are heavy, so these shares needn't show which atom is held most loosely.", "At 600 K its phonons are strongly damped. Heat then also shifts their frequencies, which is left out, and can change the value by a third or more.", "A separate calculation of its harmonic spectrum, by frozen waves, found no imaginary mode at its own wavevectors."]}, "run_times": {"this_property": ["Drawing of randomly displaced supercells: 1 s on 4 vCPUs (AMD EPYC).", "r²SCAN single point, 70 runs: from 10 s (54 atoms, 6 k-points) to 70 s (90 atoms, 16 k-points) on 16 vCPUs (AMD EPYC), summing to 25 min.", "r²SCAN DFPT permittivity and Born charges with their ground state (18 atoms, 32 k-points, further k-points of its own for the field's response): 22 s on 16 vCPUs (AMD EPYC).", "phono3py and FourPhonon, phonon Boltzmann transport with three-phonon scattering and randomly sampled four-phonon processes, after a fit of force constants to given forces (18 atoms, 405 three-phonon q-points): 2.1 min on 16 vCPUs (AMD EPYC).", "Together these used 7.4 vCPU-hours."]}}